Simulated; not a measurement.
{"formula": "HgGa2Se4", "space_group": "I-4", "property": "relaxed structure and ground state", "method": {"name": "HSEsol", "program": "dft", "in_general": "The crystal is relaxed with density functional theory in a plane-wave PAW code, using HSEsol, a hybrid of PBEsol with a quarter of exact exchange at short range, with spin. DFT starts from a learned potential's guess (PET-MAD or PET-OMat) where that lies near the starting structure, and from the starting structure too where the guess goes far. A few collinear magnetic orders are tried wherever a moment survives, and the relaxation keeps the starting symmetry unless such an order lowers it. All this is at 0 K, for perfectly ordered crystals, without zero-point energy, spin–orbit coupling, a Hubbard U or long-range dispersion forces. Here r²SCAN relaxes each crystal first and searches its magnetic orders. HSEsol then relaxes it again on a coarser k-mesh, and its energy is corrected to the usual mesh by the change that r²SCAN shows between the two. In HSE06, where we tested it, that leaves an error of about 2 meV per atom in an insulator, and up to 20 in a metal. Where both functionals give a crystal no moments and a gap of over 0.15 eV, and r²SCAN shows that the coarser mesh displaces its structure, that is corrected in the same way.", "caveats": ["HSEsol keeps HSE06's screening length, which HSE06's authors chose partly by its agreement with 13 solids' measured band gaps, and this crystal may have been among them."]}, "values": {"volume_Å3_per_atom": 25.18, "density_g_per_cm3": 6.18, "formation_energy_eV_per_atom": -0.625, "band_gap_eV": 1.85, "least_direct_gap_eV": 1.85, "magnetic_order": "none"}, "structure": {"cell": {"a": 5.725, "c": 10.756}, "sites": [["Hg", "2a", 0, 0, 0], ["Ga", "2b", 0, 0, 0.5], ["Ga", "2c", 0, 0.5, 0.25], ["Se", "8g", 0.2244, 0.2403, 0.6392]], "relaxed_in": "HSEsol", "starting_structure": "a calculated one from the Materials Project", "before_relaxation": {"space_group": "I-4", "cell": {"a": 5.803, "c": 10.873}, "sites": [["Hg", "2a", 0, 0, 0], ["Ga", "2b", 0, 0, 0.5], ["Ga", "2c", 0, 0.5, 0.25], ["Se", "8g", 0.225, 0.237, 0.6388]]}}, "notes_on_the_results": {"notes": ["Relaxed HgGa₂Se₄: space group I-4, 7 atoms in the primitive cell, 25.18 Å³ per atom, 6.18 g/cm³", "Neighbours: Hg has 4 Se at 2.63 Å [HgSe₄ tetrahedron]. Ga1 has 4 Se at 2.41 Å [GaSe₄ tetrahedron, angles 103 to 113°]. Ga2 has 4 Se at 2.41 Å [GaSe₄ tetrahedron, angles 104 to 121°]. Se has 2 Ga at 2.41 Å and 1 Hg at 2.63 Å. The shortest Hg–Ga distance is 3.93 Å and Ga–Ga 3.93 Å.", "Formation energy: −0.625 eV per atom, from solid Hg (space group R-3m), α-Ga (space group Cmce) and trigonal Se (space group P3_121).", "Magnetism: no moments.", "r²SCAN had relaxed the crystal to 26.15 Å³ per atom.", "Band gap (HSEsol): 1.85 eV, direct, at Γ. On this structure r²SCAN's gap is 1.50 eV, and direct."]}, "run_times": {"this_calculation": ["r²SCAN single point, 4 runs (7 atoms): from 6 s (32 k-points) to 16 s (256 k-points) on 4 vCPUs (Intel Xeon), summing to 46 s.", "r²SCAN relaxation (7 atoms, 4×4×4 k-mesh, 4 steps): 11 s on 4 vCPUs (Intel Xeon).", "HSEsol relaxation (7 atoms, 32 k-points, 5 steps): 84 s on 16 vCPUs (AMD EPYC).", "r²SCAN single point with band energies, 2 runs (7 atoms, 4×4×4 k-mesh): 7 s (bands at 3 k-points) and 15 s (bands at 62 k-points) on 4 vCPUs (Intel Xeon).", "HSEsol single point with band energies (7 atoms, 5×5×5 k-mesh, bands at 1 k-point): 37 s on 16 vCPUs (AMD EPYC).", "Together these used 38 vCPU-minutes."]}}